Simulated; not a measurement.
{"formula": "AgAlTeSe", "space_group": "I2_12_12_1", "property": "point defect", "of": {"defect": "Ag vacancy"}, "method": {"name": "r²SCAN+rVV10 supercell at one k-point, searched from several starting structures in PBEsol, corrected for its size, and set against HSE06's band edges", "program": "VASP 6.6.1, with our DFT code for the band edges and the permittivity, and pydefect 0.10.1 for the correction"}, "notes": ["Charges from +1 to −1 were calculated, in a supercell of 48 atoms whose images lie 11.4 Å apart. There, at one mean-value k-point, away from Γ, VASP relaxed six defect structures with PBEsol, and then, with r²SCAN+rVV10, the best at each charge that the defect held. A relaxation stops, often at its first step in the second functional, once it is predicted to gain under 4 meV more in the first or 8 meV in the second, and that gain is counted. One that runs out of steps may have up to 50 meV left. The size correction (after Kumagai and Oba) uses a static permittivity of 8.8 to 9.2 by axis.", "The remaining notes are on the crystal's structure and ground state.", "r²SCAN+rVV10 puts Cu's and Ag's filled d levels too high, so such a compound's gap is typically 0.6 to 1.1 eV too narrow, and can close.", "With spin–orbit coupling a gap in r²SCAN+rVV10 is usually too narrow, so it needn't be nearer the real one than the gap without."], "values": {"host_band_gap_eV": 2.07, "stable_charges": [0, -1], "transition_levels": [{"charges": "0/-1", "above_valence_band_eV": 0.1, "below_conduction_band_eV": 1.97, "kind": "shallow acceptor"}], "formation_energy_with_fermi_level_at_valence_band_top_eV": {"0": 1.02, "-1": 1.12}, "formation_energy_with_fermi_level_in_mid_gap_eV": 0.08, "growth_for_these_energies": {"favours_the_defect": "most", "chemical_potentials_from_elements_at_0_K_eV": {"Ag": -0.12}, "in_equilibrium_with": ["the phases into which the crystal would decompose, in its place", "elemental Te", "solid Ag₂Te from our own calculations"]}, "opposite_growth": {"chemical_potentials_from_elements_at_0_K_eV": {"Ag": 0.0}, "in_equilibrium_with": ["the phases into which the crystal would decompose, in its place", "elemental Ag"], "adds_to_formation_energy_eV": 0.12}}, "structure": {"cell": {"a": 6.078, "b": 6.281, "c": 11.382}, "sites": [["Ag", "4c", 0, 0.25, 0.1107], ["Al", "4c", 0, 0.25, 0.6164], ["Te", "4a", 0.7328, 0, 0.25], ["Se", "4b", 0.25, 0.9593, 0]], "relaxed_in": "r²SCAN+rVV10", "starting_structure": "a calculated one, made by putting other elements into a structure from the Materials Project or the Crystallography Open Database and relaxing it with the learned potential PET-OMat"}, "ground_state": {"method": "r²SCAN+rVV10", "program": "our DFT code", "energy_above_hull_meV_per_atom": 27, "magnetic_order": "none"}, "notes_on_the_results": {"notes": ["Aligned by the mean electrostatic potential, HSE06's valence-band top lies 0.36 eV below r²SCAN+rVV10's, and its conduction-band bottom 0.14 eV above r²SCAN+rVV10's, whose gap is 1.57 eV with the supercell's settings. These values leave out spin–orbit coupling, which narrows the ground state's gap by 0.14 eV. Unless it is said below, a deep level stays put while those edges move, so its depth changes by that edge's shift.", "The level (0/−1) is shallow: no deeper state of its hole was found by a search that began in PBEsol, and a hydrogen-like model with a calculated band mass of 0.57 free-electron masses binds it by roughly 0.095 eV.", "At a charge of −1, its 2 nearest Se (at first 2.69 Å away) move about 0.1 Å inwards, and its 2 nearest Te (at first 2.76 Å away) move about 0.3 Å inwards.", "These energies put the crystal 27 meV per atom above its competing phases of other formulas, which is within the functional's error, so it is taken as level with them, which narrows the chemical potentials' range or fixes them.", "With the Fermi level less than 0.95 eV below the conduction-band bottom its energy is below zero, so it would form until it had pushed the Fermi level back."], "on_the_method": {"known_error": "This sort of defect wasn't checked systematically, but donors' levels deeper than 0.1 eV were 0.4 eV from measured ones on average, and anion vacancies' 0.6 eV; formation energies were 0.5 eV off for Schottky and Frenkel pairs, nearly all in halides, and a like calculation of neutral oxygen vacancies was 0.8 eV off."}}, "run_times": {"this_property": ["Our DFT code, r²SCAN single point, 2 runs (8 atoms): 12 s (48 k-points) and 19 s (180 k-points) on 4 vCPUs (AMD EPYC).", "Our DFT code, r²SCAN single point with band energies, 2 runs (8 atoms, 48 k-points): 9 s (bands at 4 k-points) and 21 s (bands at 76 k-points) on 4 vCPUs (AMD EPYC).", "Our DFT code, HSE06 single point with band energies (8 atoms, 48 k-points, bands at 2 k-points): 57 s on 16 vCPUs (AMD EPYC).", "Our DFT code, r²SCAN single point with band energies (8 atoms, 5×5×5 k-mesh, bands at 4 k-points): 12 s on 4 vCPUs (AMD EPYC).", "Our DFT code, r²SCAN DFPT Γ-point phonons, permittivity and Born charges with their ground state (8 atoms, 72 k-points, 6×6×6 k-mesh for the density and further k-points of its own for the field's response): 56 s on 16 vCPUs (AMD EPYC).", "pydefect, finite-size charge corrections, 5 runs: 2 to 3 s each on 4 vCPUs (Intel Xeon), summing to 11 s.", "Its runs, timed or not, include those on the perfect crystal, and any on an element, but not those behind its hull of competing phases."]}}